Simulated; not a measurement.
{"formula": "CuAuSb4", "space_group": "P2_1/c", "property": "plasma frequency and Fermi velocity", "method": {"name": "r²SCAN", "program": "The DFT code and BoltzTraP2 26.3.1", "known_error": "In our tests on 28 metals, its plasma frequencies missed the measured ones by 13% in the median and were mostly too high, most of all in the magnets Fe and FeSn, at 1.7 and 2.6 times the measured."}, "notes": ["BoltzTraP2 interpolated the bands from 1486 irreducible k-points. The sums over the Fermi surface are at 300 K, without spin–orbit coupling. The plasma frequency is Drude's, unscreened. All electrons are taken to have one mean free path λ, which isn't calculated. Correlations that make electrons heavier are left out."], "values": {"plasma_frequency_eV": 4.72, "rms_fermi_velocity_1e5_m_per_s": 7.37, "resistivity_times_mean_free_path_1e-16_ohm_m2": 17.2, "lowest_plasma_frequency_eV": 4.63, "highest_plasma_frequency_eV": 4.82, "resistivity_times_mean_free_path_along_best_axis_1e-16_ohm_m2": 16.5, "resistivity_times_mean_free_path_along_worst_axis_1e-16_ohm_m2": 18.2}, "structure": {"cell": {"a": 6.598, "b": 6.581, "c": 6.584, "beta": 89.87}, "sites": [["Cu", "2a", 0, 0, 0], ["Au", "2d", 0.5, 0, 0.5], ["Sb", "4e", 0.1166, 0.132, 0.6312], ["Sb", "4e", 0.3636, 0.6194, 0.6207]], "relaxed_in": "r²SCAN", "starting_structure": "a calculated one from the Alexandria database"}, "ground_state": {"method": "r²SCAN", "program": "dft", "energy_above_hull_meV_per_atom": 45, "magnetic_order": "none"}, "notes_on_the_results": {"notes": ["The plasma frequency is 4.82 eV along b, 4.70 at 9° from a and 4.63 at 9° from the normal to the ab plane, with a root mean square of 4.72. On their own k-mesh, these sums have 0.37 states per eV and atom at the Fermi level.", "The resistivity times λ is 16.5 × 10⁻¹⁶ Ω m² along b, 17.2 at 20° from a and 18.2 at 20° from the normal to the ab plane, with a harmonic mean of 17.2."]}, "run_times": {"this_property": ["r²SCAN single point with band energies, 8 runs (12 atoms, 150 k-points): from 15 s (bands at 78 k-points) to 35 s (bands at 743 k-points) on 16 vCPUs (AMD EPYC), summing to 3.5 min.", "BoltzTraP2, band interpolation and Boltzmann transport, 4 runs (12 atoms, 4 bands): from 3 s (78 irreducible k-points) to 9 s (1,486 irreducible k-points) on 4 vCPUs (AMD EPYC), summing to 20 s.", "Together these used 58 vCPU-minutes."]}}